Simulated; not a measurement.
{"property": "migration barrier of a dopant or an impurity", "host": "La2O3", "host_structure": "hexagonal", "guest": "Zr", "defect": "interstitial Zr", "charge": 4, "unpaired_electrons": 0, "choice_of_charge": "A rough first look in r²SCAN tried the charges +4, +3 and +2. This one was taken as the lowest of those over part of the gap. It needn't be the stable one at a given Fermi level.", "definition": "The highest point of the lowest path that was found on which the guest can travel without end in at least one direction, counted from the defect's lowest form (a form is a relaxed local minimum), at a fixed charge and spin. As for diffusion in equilibrium, the path needn't pass through that form, though a guest that starts there has to get out of it first. The guest may take a host atom's site while that atom stays beside it (within 3.3 Å for the lowest form, unless the path has a lower one, and about 4.7 Å on the way, or 0.3 Å more in the larger cell). It leaves out the energy to form the defect, and any trapping at others.", "method": "Plane-wave PAW DFT in our DFT code, on the host's r²SCAN lattice, with the supercell fixed and all atoms free. Forms were relaxed from many starts and joined by climbing-image elastic bands, in r²SCAN at 420 eV, in 90 sites with one mean-value k-point. The search then went on from its low forms and hops in 240 sites with the Γ point. In all it took 152 relaxations and 129 bands in r²SCAN. r²SCAN's barrier is from single points on the deciding structures, at 520 eV with one mean-value k-point. HSE06's adds to each of those the change from r²SCAN to HSE06 in the 90-site cell, where both relaxed the forms and the bands. HSE06 had no search of its own. The barrier has no spin polarisation. Single points at 420 eV, with the searches' k-points, then tested the lowest form and the highest saddle against r²SCAN's triplet and, if that lay under 2.5 eV above, against a start with opposite spins. Warnings about magnetism can come from those. A charged cell has a uniform background, and no correction, which would nearly cancel in a barrier. There is no zero-point, thermal, spin–orbit or added dispersion term.", "known_errors": "Against measured barriers of interstitials, r²SCAN missed 13 in covalent semiconductors, mostly silicon, by 0.11 eV on average (at worst 0.75 too low); 5 of H, Li and He in TiO₂, SnO₂ and In₂O₃ by 0.42 eV on average (at worst 1.15 too low); and 10 loosely measured ones, most in nitrides, by 0.43 eV on average (at worst 1.15 too low). HSE06 did about as well. None was of a halogen or in HfO₂, ZrO₂ or Al₂O₃, and a measured barrier can include trapping or be along a harder direction. The search can miss a lower form or path. A second one, with other random starts and twice the effort, moved 3 of 97 barriers by over 0.1 eV. VASP, on the same structures, came within 0.02 eV of 18 r²SCAN barriers of closed-shell defects in hosts with a gap, on average, and 0.11 at worst.", "migration_barrier_eV": {"r2SCAN": 1.3, "HSE06": 1.29}, "r2SCAN_barrier_is_for_travel": "within the (0 0 1) plane", "directions": {"about": "These are r²SCAN's as relaxed, and those by extent count from form A. Directions and planes are in the conventional cell, and stand for their equivalents, which together may span more dimensions than one path does. All but the lowest had a lighter search, and so are upper bounds.", "r2SCAN_barriers_by_extent_of_travel_eV": {"within the (0 0 1) plane": 1.3, "in all three dimensions": 2.55}}, "path": {"about": "Structures and energies here are r²SCAN's as relaxed, before the final single points, and energies count from form A. A letter stands for all of a form's copies by symmetry, and a hop may be taken either way. Up to five of the lowest forms are listed, with those on the path. Other atoms than those named may lie well off their sites.", "forms": {"A": {"r2SCAN_energy_eV": 0.0, "is": "Zr between the sites. Nearest to the guest are 6 O at 2.03 to 2.26 Å."}, "B": {"r2SCAN_energy_eV": 0.22, "is": "Zr between the sites, with a displaced La atom 3.2 Å from it. Nearest to the guest are 6 O at 2.03 to 2.18 Å."}, "C": {"r2SCAN_energy_eV": 0.32, "is": "Zr between the sites. Nearest to the guest are 7 O at 2.17 to 2.31 Å."}, "D": {"r2SCAN_energy_eV": 0.53, "is": "Zr 0.4 Å from a site of La, with a displaced La atom 3.3 Å from it. Nearest to the guest are 6 O at 2.10 to 2.21 Å."}, "E": {"r2SCAN_energy_eV": 0.97, "is": "Zr between the sites. Nearest to the guest are 6 O at 2.05 to 2.14 Å."}}, "hops": [{"hop": 1, "between": ["A", "E"], "largest_moves": "Zr by 1.8 Å", "r2SCAN_energies_along_it_eV": [0.0, 0.01, 0.12, 0.5, 1.09, 1.3, 1.1, 1.08, 1.08, 0.97], "is_the_highest": true}], "a_sequence_of_hops_that_repeats": [1, 1], "at_the_highest_saddle": "Nearest to the guest are 4 O at 1.96 to 1.99 Å."}, "r2SCAN_as_relaxed_by_sites_in_the_supercell_eV": {"90": 1.26, "240": 1.3, "90, for the larger cell's form and saddle": 1.26}, "structures": {"about": "The cells are the host's r²SCAN ones. The atoms are those within 4.5 Å of the guest, in Å from it, as r²SCAN relaxed them. The saddle needn't lie beside the lowest form.", "space_group": "P-3m1 (164)", "conventional_cell_ang": [[3.936, 0.0, 0.0], [-1.968, 3.408, 0.0], [0.0, 0.0, 6.124]], "supercell_ang": [[15.743, 0.0, 0.0], [-7.872, 13.634, 0.0], [0.0, 0.0, 18.372]], "lowest_form": ["Zr 0.00 0.00 0.00", "O 1.40 0.81 -1.23", "O -0.05 1.71 1.17", "O 1.47 -0.91 1.17", "O -1.68 0.93 -0.97", "O -0.04 -1.93 -0.97", "O -1.79 -1.04 0.92", "La -0.22 -2.57 1.89", "La -2.33 1.09 1.90", "La -2.27 -1.31 -1.84", "La 2.03 1.16 2.23", "La 1.95 -1.40 -2.17", "La -0.23 2.38 -2.18", "O -0.31 -0.19 -3.46", "O -0.28 -0.17 3.47", "O 3.65 2.10 0.89", "O -0.19 4.30 -0.92", "O 3.64 -2.33 -0.92"], "highest_saddle": ["Zr 0.00 0.00 0.00", "O 0.99 1.53 0.72", "O -0.61 0.69 -1.74", "O -0.70 -1.07 1.52", "O 0.91 -1.63 -0.69", "O -2.13 1.66 0.72", "La -0.84 1.14 2.59", "La -0.84 -1.66 -2.47", "La 1.48 2.20 -1.93", "La 1.38 -2.57 1.74", "O 3.23 0.96 -0.95", "O -2.39 -2.43 -0.93", "O 1.49 -0.13 3.23", "O 3.25 -1.40 0.87", "La -2.62 2.04 -1.67", "O 1.59 -0.37 -3.35", "La 3.32 0.88 1.55", "La 3.28 -1.32 -1.62", "La -2.63 -2.55 1.53", "O -2.85 -0.03 3.22", "O -2.84 -0.44 -3.21"]}, "warnings_in_any_run_including_those_set_aside": {"cutoff_below_recommended": "The cutoff of 420 eV is below the recommended 500 eV.", "changed_orbitals": "An atom's p, d or f electrons moved to other orbitals or atoms between two SCF runs.", "lost_moment": "An atom or the cell lost its initial magnetic moment.", "changed_spin": "The magnetic moment of an atom or the cell changed by 0.1 Bohr magnetons between two SCF runs.", "neb_end_point": "The last end point is at least 0.039 eV higher than another geometry on the same side of the energy maximum, so the barrier from this end point is underestimated.", "barrier_in_doubt": "The path is highest at an end point, so it has no barrier, to the accuracy of force_tolerance."}, "run_times": ["a first look at one charge, with several r²SCAN relaxations side by side, in our DFT code (91 atoms): 931 s on 16 vCPUs (AMD EPYC).", "a stretch of the search, which is many r²SCAN relaxations and elastic bands, in our DFT code, 6 runs (91 to 241 atoms): 2,563 to 6,401 s each on 16 vCPUs (AMD EPYC).", "r²SCAN single point, in our DFT code, 2 runs (91 atoms): 45 to 64 s each on 16 vCPUs (AMD EPYC).", "r²SCAN single point, at the higher cutoff and on the finer mesh, in our DFT code, 3 runs (241 atoms): 144 to 183 s each on 16 vCPUs (AMD EPYC).", "relaxations in r²SCAN and then in HSE06, in our DFT code (91 atoms): 275 s on 16 vCPUs (Intel Xeon).", "elastic bands in r²SCAN and then in HSE06, with their ends' relaxations, in our DFT code, 2 runs (91 atoms): 740 to 924 s each on 16 vCPUs (AMD EPYC).", "HSE06 single point, in our DFT code (91 atoms): 102 s on 16 vCPUs (AMD EPYC).", "r²SCAN single points that test a closed shell against spin-polarised states, in our DFT code, 3 runs (91 to 241 atoms): 121 to 312 s each on 16 vCPUs (AMD EPYC)."]}